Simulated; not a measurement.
{"formula": "Ba8Sb5H", "space_group": "I-4", "property": "relaxed structure and formation energy", "method": {"name": "r²SCAN+rVV10", "program": "dft"}, "notes": ["A learned potential took the relaxation's first steps, and DFT finished it. No distortion of lower symmetry was looked for, except any that an order of spins or orbitals brings, so the crystal may be unstable against one.", "The values with spin–orbit coupling rest on a further run, with no atom moved. All the others leave it out.", "The hull is built from a list of measured and predicted phases of these elements, in the same method. Most of those were relaxed by a learned potential and then loosely by DFT, which in a few left the potential's cell as it was.", "A label such as Ba1 counts that element's sites, in the structure's order.", "The formation energy is relative to bcc Ba, rhombohedral Sb and H₂ molecules.", "Our list of phases has no other structure of this formula, so none was compared.", "The gap in r²SCAN+rVV10 is typically 20 to 30% too narrow, by our tests.", "With spin–orbit coupling a gap in r²SCAN+rVV10 is usually too narrow, so it needn't be nearer the real one than the gap without."], "values": {"formation_energy_eV_per_atom": -1.209, "energy_above_hull_meV_per_atom": 46, "cohesive_energy_eV_per_atom": 3.65, "band_gap_eV": 1.33, "gap_is_direct": false, "least_direct_gap_eV": 1.38, "density_g_per_cm3": 5.07, "volume_Å3_per_atom": 39.96, "magnetic_order": "none", "formation_energy_with_spin_orbit_eV_per_atom": -1.211, "band_gap_with_spin_orbit_eV": 1.21, "least_direct_gap_with_spin_orbit_eV": 1.24, "dimensions_of_bonding": 3, "is_polar": false, "nearest_neighbours_Å": {"Ba–Sb": 3.41, "Ba–H": 3.44}, "neighbours": {"Ba1": "1 H at 3.44 Å, 5 Sb at 3.45 to 3.76 Å and 3 Ba (1 at 3.92, 1 at 4.00 and 1 at 4.08 Å)", "Ba2": "5 Sb at 3.41 to 3.74 Å, 1 H at 3.88 Å and 3 Ba (1 at 3.92 and 2 at 4.08 Å)", "Sb1": "8 Ba (4 at 3.44 and 4 at 3.72 Å)", "Sb2": "8 Ba at 3.41 to 3.76 Å", "H": "8 Ba (4 at 3.44 and 4 at 3.88 Å)"}, "lowest_mixture_of_other_formulas": [{"formula": "Ba5Sb3H", "space_group": "P6_3/mcm", "share_of_atoms": 0.643, "formation_energy_eV_per_atom": -1.23, "structure_is_from": "our own calculations"}, {"formula": "Ba3Sb2", "space_group": "Pnma", "share_of_atoms": 0.357, "formation_energy_eV_per_atom": -1.299, "structure_is_from": "our own calculations"}], "energy_above_that_mixture_meV_per_atom": 46}, "structure": {"cell": {"a": 10.345, "c": 10.455}, "sites": [["Ba", "8g", 0.0716, 0.1796, 0.3], ["Ba", "8g", 0.0747, 0.3176, 0.9348], ["Sb", "2a", 0, 0, 0], ["Sb", "8g", 0.1274, 0.2482, 0.6201], ["H", "2c", 0, 0.5, 0.25]], "relaxed_in": "r²SCAN+rVV10", "before_relaxation": {"source": "a calculated one from the Alexandria database", "space_group": "I-4", "cell": {"a": 10.457, "c": 10.612}, "sites": [["Ba", "8g", 0.0685, 0.1829, 0.3014], ["Ba", "8g", 0.0737, 0.3149, 0.9311], ["Sb", "2a", 0, 0, 0], ["Sb", "8g", 0.1278, 0.2483, 0.619], ["H", "2c", 0, 0.5, 0.25]]}}, "notes_on_the_results": {"notes": ["No moments survive from a start with parallel spins.", "The band gap is indirect, from a point near k = (0.04, 0.23, 0) to a point near k = (0, 0, 0.21). At their nearest, the two edges' k-points lie 0.19 Å⁻¹ apart. The least direct gap lies at a point near k = (0, 0, 0.12). Here k is in the reciprocal axes of the conventional cell."], "on_the_method": {"known_error": "On compounds with a large volume per atom in our tests, it missed measured formation enthalpies by 0.06 eV per atom and volumes by 1.7% on average. Its competing phases and elements may have used any of our builds. Put on one zero, their energies agreed within 0.13 meV per atom in nine of ten, but about one magnetic run in fifty ended in another state."}}, "run_times": {"relaxation_and_ground_state": ["The learned potential PET-MAD, first guess at the structure, which DFT may not use (14 atoms): 18 s on 4 vCPUs (AMD EPYC).", "r²SCAN+rVV10 single point, 2 runs (14 atoms): 8 s (16 k-points) and 46 s (3×3×3 k-mesh, spin-polarised) on 4 vCPUs (Intel Xeon).", "r²SCAN+rVV10 relaxation, 2 runs (14 atoms): 12 s (3×3×3 k-mesh, 5 steps) and 20 s (72 k-points, 2 steps) on 16 vCPUs (Intel Xeon).", "r²SCAN+rVV10 single point with band energies, 4 runs (14 atoms, 3×3×3 k-mesh): from 12 s (bands at 14 k-points) to 31 s (bands at 45 k-points) on 16 vCPUs (Intel Xeon), summing to 80 s.", "r²SCAN+rVV10+SOC single point with band energies, 2 runs (14 atoms, 16 k-points): 28 s (bands at 11 k-points) and 35 s (with a search for the band edges over many further k-points) on 16 vCPUs (Intel Xeon).", "Together these used 51 vCPU-minutes."]}}